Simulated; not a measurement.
{"formula": "La2YRhAl3Si2", "space_group": "Amm2", "property": "plasma frequency and Fermi velocity", "method": {"name": "r²SCAN", "program": "The DFT code and BoltzTraP2 26.3.1", "known_error": "In our tests on 28 metals, its plasma frequencies missed the measured ones by 13% in the median and were mostly too high, most of all in the magnets Fe and FeSn, at 1.7 and 2.6 times the measured."}, "notes": ["BoltzTraP2 interpolated the bands from 195 irreducible k-points. The sums over the Fermi surface are at 300 K, without spin–orbit coupling. The plasma frequency is Drude's, unscreened. All electrons are taken to have one mean free path λ, which isn't calculated. Correlations that make electrons heavier are left out."], "structure": {"cell": {"a": 4.332, "b": 12.531, "c": 7.045}, "sites": [["La", "4d", 0, 0.207, 0], ["Y", "2a", 0, 0, 0.3823], ["Rh", "2a", 0, 0, 0.7911], ["Al", "2b", 0.5, 0, 0.0246], ["Al", "4e", 0.5, 0.1071, 0.6721], ["Si", "4e", 0.5, 0.1555, 0.2975]], "relaxed_in": "r²SCAN", "starting_structure": "a calculated one from the Open Quantum Materials Database"}, "values": {"plasma_frequency_eV": 2.68, "rms_fermi_velocity_1e5_m_per_s": 4.2, "resistivity_times_mean_free_path_1e-16_ohm_m2": 29.3, "lowest_plasma_frequency_eV": 2.3, "highest_plasma_frequency_eV": 2.9, "resistivity_times_mean_free_path_along_best_axis_1e-16_ohm_m2": 23.9, "resistivity_times_mean_free_path_along_worst_axis_1e-16_ohm_m2": 39.8}, "ground_state": {"method": "r²SCAN", "program": "dft", "energy_above_hull_meV_per_atom": 43, "magnetic_order": "none"}, "notes_on_the_results": {"notes": ["The plasma frequency is 2.90 eV along a, 2.81 along b and 2.30 along c, with a root mean square of 2.68. On their own k-mesh, these sums have 0.33 states per eV and atom at the Fermi level.", "The resistivity times λ is 23.9 × 10⁻¹⁶ Ω m² along a, 28.2 along b and 39.8 along c, with a harmonic mean of 29.3."]}, "run_times": {"this_property": ["r²SCAN single point with band energies (9 atoms, 240 k-points, bands at 80 k-points): 33 s on 4 vCPUs (AMD EPYC).", "r²SCAN single point with band energies, 2 runs (9 atoms, 240 k-points): 12 s (bands at 195 k-points) and 17 s (bands at 320 k-points) on 16 vCPUs (AMD EPYC).", "BoltzTraP2, band interpolation and Boltzmann transport, 2 runs (9 atoms): 3 s (5 bands, 80 irreducible k-points) and 3 s (6 bands, 195 irreducible k-points) on 4 vCPUs (AMD EPYC).", "Together these used 10 vCPU-minutes."]}}